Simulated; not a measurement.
{"formula": "SrBiS2F", "space_group": "P4/nmm", "property": "point defect", "of": {"defect": "Sr vacancy"}, "method": {"name": "r²SCAN+rVV10 supercell at one k-point, searched from several starting structures in PBEsol, corrected for its size, and set against HSE06's band edges", "program": "VASP 6.6.1, with our DFT code for the band edges and the permittivity, and pydefect 0.10.1 for the correction", "known_error": "This sort of defect wasn't checked systematically, but donors' levels deeper than 0.1 eV were 0.4 eV from measured ones on average, and anion vacancies' 0.6 eV; formation energies were 0.5 eV off for Schottky and Frenkel pairs, nearly all in halides, and a like calculation of neutral oxygen vacancies was 0.8 eV off."}, "notes": ["F₂ is taken as no richer than at 1000 K and 1 bar, and all else is at 0 K.", "Only the nearest neighbours are listed, so longer bonds may be left out.", "The remaining notes are on the crystal's structure and ground state.", "The ground state's two gaps alone don't show whether spin–orbit coupling has inverted the bands.", "Without spin–orbit coupling, the gap in r²SCAN+rVV10 of a compound of Pb, Bi or Po can be far wider than the real one, as it is in PbTe and Bi₂Te₃.", "With spin–orbit coupling a gap in r²SCAN+rVV10 is usually too narrow, unless the bands are inverted, so it needn't be nearer the real one than the gap without."], "caution": "Some of these results are doubtful; see the notes after them.", "structure": {"origin_choice": 2, "cell": {"a": 4.03, "c": 13.905}, "sites": [["Sr", "2c", 0.25, 0.25, 0.1031], ["Bi", "2c", 0.25, 0.25, 0.6315], ["S", "2c", 0.25, 0.25, 0.3891], ["S", "2c", 0.25, 0.25, 0.81], ["F", "2a", 0.75, 0.25, 0]], "relaxed_in": "r²SCAN+rVV10", "starting_structure": "a measured one from the Crystallography Open Database"}, "values": {"host_band_gap_eV": 1.22, "stable_charges": [4, -2], "further_charges_may_be_stable": true, "transition_levels": [{"charges": "+4/-2", "above_valence_band_eV": 0.62, "below_conduction_band_eV": 0.6}], "formation_energy_with_fermi_level_at_valence_band_top_eV": {"+4": 0.69, "+2": 2.26, "+1": 3.25, "0": 3.56, "-2": 4.4}, "formation_energy_with_fermi_level_in_mid_gap_eV": 3.13, "growth_for_these_energies": {"favours_the_defect": "most", "chemical_potentials_from_elements_at_0_K_eV": {"Sr": -5.14}, "in_equilibrium_with": ["elemental S", "solid Bi₂S₃ from the Materials Project", "solid SrF₂ from the Materials Project"]}, "opposite_growth": {"chemical_potentials_from_elements_at_0_K_eV": {"Sr": -4.17}, "in_equilibrium_with": ["elemental Bi", "solid SrF₂ from the Materials Project", "solid SrS from the Materials Project"], "adds_to_formation_energy_eV": 0.97}}, "ground_state": {"method": "r²SCAN+rVV10", "program": "our DFT code", "energy_above_hull_meV_per_atom": 0, "magnetic_order": "none"}, "notes_on_the_results": {"notes": ["By its imaginary polar vibration the perfect crystal would distort at 0 K, and these numbers are for the undistorted form.", "Charges from +4 to −2 were calculated, in a supercell of 80 atoms whose images lie 11.4 Å apart. There, at one mean-value k-point, away from Γ, VASP relaxed 42 defect structures with PBEsol, and then, with r²SCAN+rVV10, the best at each charge that the defect held. A relaxation stops, often at its first step in the second functional, once it is predicted to gain under 4 meV more in the first or 8 meV in the second, and that gain is counted. One that runs out of steps may have up to 50 meV left. The size correction (after Kumagai and Oba) uses a static permittivity taken as 15 to over 200 by axis. In our DFT code's perturbation theory with r²SCAN a polar vibration is imaginary, at 76i cm⁻¹, so the crystal has no static permittivity of its own, and that vibration is taken as real and very soft.", "Aligned by the mean electrostatic potential, HSE06's valence-band top lies 0.19 eV below r²SCAN+rVV10's, and its conduction-band bottom 0.04 eV above r²SCAN+rVV10's, whose gap is 1.00 eV with the supercell's settings. These values leave out spin–orbit coupling, which narrows the ground state's gap by 0.51 eV. Unless it is said below, a deep level stays put while those edges move, so its depth changes by that edge's shift.", "The level (+4/−2) is where those two charges cross, but the charge −1 may be stable between them, since its hole might trap itself in so polar a crystal, and no distortion that would trap it was calculated. Whatever that state's energy, the charges 0 and −2 cross 0.42 eV above the valence-band top and 0.80 eV below the conduction-band bottom. The charge of +4 may not be stable at all, since the state at a charge of −1 may lie lower.", "At a charge of −2, its 4 nearest F (at first 2.47 Å away) move about 0.2 Å outwards. At a charge of +4, one S atom nearby moves 2.7 Å, into the empty site, and then has 2 S at 2.02 to 2.09 Å, while one other S atom moves 2.3 Å, and 4 atoms have between them formed 3 S–S bonds of 2.02 to 2.09 Å.", "At a charge of +2 it or the atoms near it can rearrange, but the best such structure that was found misses being stable by 0.34 eV where it comes nearest: one S atom nearby moves 2.5 Å, and then has 2 S at 2.09 Å.", "At a charge of +3 at least one starting structure didn't settle, or rearranged the whole cell, and is left out. At a charge of 0 or above, the vacancy's holes can bond the anions around it in many ways. So further starting structures brought those anions together, or moved one towards the empty site. The most promising new structures, if any, were also relaxed in r²SCAN+rVV10, and count where it finds them clearly lower. A still lower one isn't ruled out.", "These further numbers aren't settled. By r²SCAN+rVV10's own states, at +4, +3, +2, +1, 0, −1 and −2, (−1/−2) lies 0.31 eV inside the valence band, and (+4/−2) lies 0.60 eV below the conduction-band bottom. A carrier in a wide orbital is counted from its band edge there, and moves with it from r²SCAN to HSE06. The energy of so spread a hole depends on the cell. At its one k-point, the perfect crystal's highest filled level lies 0.29 eV below the valence-band top.", "With the Fermi level at the valence-band top, Bi on Sr's site and a distant vacancy of Bi together cost 1.0 eV less, so there this vacancy may turn into such a pair."]}, "run_times": {"this_property": ["Our DFT code, r²SCAN single point, 2 runs (10 atoms): 7 s (36 k-points) and 11 s (243 k-points) on 4 vCPUs (AMD EPYC).", "Our DFT code, r²SCAN single point with band energies, 6 runs (10 atoms): from 6 s (36 k-points, bands at 8 k-points) to 10 s (147 k-points, bands at 4 k-points) on 4 vCPUs (AMD EPYC), summing to 48 s.", "Our DFT code, HSE06 single point with band energies (10 atoms, 98 k-points, bands at 1 k-point): 52 s on 16 vCPUs (AMD EPYC).", "Our DFT code, r²SCAN DFPT Γ-point phonons, permittivity and Born charges with their ground state (10 atoms, 128 k-points, 2,000-point k-mesh for the density and further k-points of its own for the field's response): 80 s on 16 vCPUs (AMD EPYC).", "pydefect, finite-size charge corrections, 41 runs: 3 to 5 s each on 4 vCPUs, summing to 2.3 min.", "Its runs, timed or not, include those on the perfect crystal, and any on an element, but not those behind its hull of competing phases."]}}